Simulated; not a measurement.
{"formula": "ZrCl2", "space_group": "P-1", "property": "a calculation that gave no result", "of": {"calculation": "a fit to the energies of spin orders", "settings": {"transition": "Néel"}}, "method": {"name": "a fit to the energies of spin orders, for the crystal as relaxed in r²SCAN+rVV10", "program": "The DFT code for the ground state"}, "notes": ["The remaining notes are on the crystal's structure and ground state.", "The crystal lies 77 meV per atom above another structure of this formula, a measured one (COD 1530902) in space group R3m.", "r²SCAN+rVV10 can choose the wrong magnetic order, or give one to a crystal that really has none."], "caution": "The crystal's structure or ground state is in some doubt; see the notes after the results.", "structure": {"cell": {"a": 7.891, "b": 8.072, "c": 8.145, "alpha": 107.72, "beta": 107.89, "gamma": 107.04}, "sites": [["Zr", "2i", 0.0358, 0.1108, 0.3145], ["Zr", "2i", 0.1091, 0.3173, 0.0375], ["Zr", "2i", 0.2796, 0.0323, 0.0955], ["Cl", "2i", 0.0794, 0.2283, 0.6873], ["Cl", "2i", 0.15, 0.4617, 0.3783], ["Cl", "2i", 0.2361, 0.6938, 0.0826], ["Cl", "2i", 0.3172, 0.9246, 0.7797], ["Cl", "2i", 0.3803, 0.1497, 0.4525], ["Cl", "2i", 0.4604, 0.3764, 0.1519]], "relaxed_in": "r²SCAN+rVV10", "starting_structure": "a calculated one from the Materials Project"}, "ground_state": {"method": "r²SCAN+rVV10", "program": "dft", "energy_above_hull_meV_per_atom": 77, "magnetic_order": "antiferromagnetic", "kind_of_order_is_decided_in_this_method": false}, "notes_on_the_results": {"notes": ["The calculation in r²SCAN+rVV10 gave no ordering temperature. The couplings were to be fitted to the energies of collinear orders. 14 runs were made, in cells of up to 36 atoms, of which 10 are left out, for moments that changed their sizes or directions. The k-meshes have 24 to 48 points. That leaves too few to fix the couplings, so there are no values. Spins that turn over or change size with their order don't follow a Heisenberg model.", "The remaining notes are on the crystal's structure and ground state.", "The crystal's relaxation began in space group R-3 with 18 atoms in the primitive cell, and didn't keep that symmetry.", "Against the structure on which the magnetic orders were first compared, the lowest one's relaxation strains the crystal by up to 1.9% and shifts atoms by up to 0.19 Å.", "Where a spin is spread over several atoms, as here, the gap in r²SCAN+rVV10 was typically about half of HSE06's in our tests."]}, "run_times": {"this_calculation": ["r²SCAN+rVV10 single point, 20 runs (spin-polarised): from 16 s (18 atoms, 48 k-points) to 82 s (36 atoms, 3×3×3 k-mesh) on 16 vCPUs (AMD EPYC), summing to 11 min."]}}